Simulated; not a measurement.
{"formula": "NdPO4", "space_group": "P2_1/c", "property": "elastic stiffness", "method": {"name": "r²SCAN, from the stresses under strains of about 1% with the atoms relaxed, at 0 K", "program": "our DFT code", "known_error": "In our tests of r²SCAN on semiconductors and insulators without moments, the bulk modulus was typically 6% from the measured one (167 crystals), and the shear modulus 4%, mostly too high (57)."}, "notes": ["The constants are the independent ones, in Voigt's notation, with x along a and y in the plane of a and b.", "The first three moduli are a polycrystal's, as Hill's means of Reuss's and Voigt's bounds, and they give the sound speeds and the Debye temperature. The hydrostatic bulk modulus is a single crystal's, in the limit of zero pressure. The minimum conductivity is Cahill's estimate of what vibrations alone would carry in the same solid fully disordered, at high temperature, and isn't the crystal's.", "An elastically stable crystal can still have unstable vibrations.", "With 4f held in the core, any softening from those electrons' order or their response to a strain is left out. In our tests on 19 such crystals of trivalent lanthanides, eight of them elements, the bulk modulus was typically 4% from the measured one.", "The remaining notes are on the crystal's structure and ground state.", "Nd is calculated as trivalent, with its 4f electrons held in the core, so their moment and levels are left out. Its PAW file is pslibrary's, regenerated with an added f projector that was set by agreement with VASP.", "The gap in r²SCAN is usually too narrow, but the 4f levels that are left out, above all Pr's and Tb's, can really lie inside a wide gap, and make the real one narrower still."], "caution": "The crystal's structure or ground state is in some doubt; see the notes after the results.", "values": {"bulk_modulus_GPa": 126, "shear_modulus_GPa": 62.2, "young_modulus_GPa": 160, "poisson_ratio": 0.29, "elastically_stable": true, "elastic_constants_GPa": {"C11": 271, "C12": 73.2, "C13": 76.7, "C22": 235, "C23": 76.3, "C33": 202, "C44": 57.4, "C55": 52.5, "C66": 54.7, "C15": -0.4, "C25": -19.2, "C35": -15.8, "C46": -14.5}, "density_g_per_cm3": 5.39, "hydrostatic_bulk_modulus_GPa": 124, "bulk_modulus_bounds_GPa": [124, 129], "shear_modulus_bounds_GPa": [59.5, 65.0], "universal_anisotropy_index": 0.5, "bulk_over_shear_modulus": 2.03, "young_moduli_along_x_y_z_GPa": [231, 194, 163], "linear_compressibilities_along_x_y_z_per_TPa": [2.02, 2.71, 3.32], "longitudinal_sound_speed_km_per_s": 6.23, "transverse_sound_speed_km_per_s": 3.4, "mean_sound_speed_km_per_s": 3.79, "debye_temperature_K": 489, "minimum_lattice_thermal_conductivity_W_per_m_K": 1.4}, "measured": ["The measured bulk modulus is 127 GPa, on a polycrystal (quoted by Chong et al., RSC Advances, 2024).", "The measured isotropic shear modulus is 63 GPa, on a polycrystal (quoted by Chong et al., RSC Advances, 2024).", "The measured isotropic Young's modulus is 164 GPa, on a polycrystal (quoted by Chong et al., RSC Advances, 2024).", "Crystals usually soften as they warm, so a modulus that is measured at room temperature tends to lie below the true one at 0 K.", "Measured: Young's modulus 164 GPa (polycrystal).", "Measured: bulk modulus 127 GPa (polycrystal).", "Measured: density 5.43 g/cm³ (monazite, natural mineral, calculated from cell).", "Measured: shear modulus 61 GPa (polycrystal)."], "structure": {"cell": {"a": 6.413, "b": 6.984, "c": 8.152, "beta": 126.19}, "sites": [["Nd", "4e", 0.183, 0.1575, 0.2822], ["P", "4e", 0.3097, 0.6622, 0.1969], ["O", "4e", 0.1179, 0.6674, 0.6185], ["O", "4e", 0.1913, 0.5051, 0.2506], ["O", "4e", 0.3359, 0.6044, 0.0275], ["O", "4e", 0.4132, 0.2122, 0.1248]], "relaxed_in": "r²SCAN", "starting_structure": "a measured one from the Crystallography Open Database"}, "ground_state": {"method": "r²SCAN", "program": "our DFT code", "energy_above_hull_meV_per_atom": 0, "magnetic_order_without_4f_moments": "none"}, "notes_on_the_results": {"notes": ["The remaining notes are on the crystal's structure and ground state.", "Only estimates put some other structures of this formula higher, so one may still be lower. They rest partly on a stored DFT result in VASP's r²SCAN+D3, shifted by a fit to the scale of our DFT code's r²SCAN, and partly on a structure that a learned potential relaxed, and DFT didn't."]}, "run_times": {"this_property": ["Our DFT code, r²SCAN relaxation in a fixed cell for the elastic constants, 9 runs (24 atoms, 72 k-points): from 18 s (4 steps) to 43 s (6 steps) on 16 vCPUs (AMD EPYC), summing to 4.1 min."]}}